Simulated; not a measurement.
{"formula": "Cd2Si2AsP3", "space_group": "C2", "property": "point defect", "of": {"defect": "P vacancy", "site": ["P", "4c", 0.2497, 0.2394, 0.2969]}, "method": {"name": "DD-RSH-CAM supercell at one k-point, with the atoms held where r²SCAN left them after a search in PBEsol, and corrected for its size", "program": "VASP 6.6.1, with our DFT code for the band gap and the permittivities, and pydefect 0.10.1 for the correction", "known_error": "Seven anion vacancies' levels were 0.2 eV from measured ones on average."}, "notes": ["Only the nearest neighbours are listed, so longer bonds may be left out.", "The remaining notes are on the crystal's structure and ground state.", "The gap in r²SCAN is typically 20 to 30% too narrow, by our tests."], "caution": "Some of these results are doubtful; see the notes after them.", "structure": {"cell": {"a": 12.007, "b": 5.73, "c": 5.77, "beta": 118.15}, "sites": [["Cd", "4c", 0.1289, 0, 0.8713], ["Si", "4c", 0.1271, 0.4871, 0.3822], ["As", "2a", 0, 0.7016, 0], ["P", "2b", 0, 0.2861, 0.5], ["P", "4c", 0.2497, 0.2394, 0.2969]], "relaxed_in": "r²SCAN", "starting_structure": "a calculated one from the Open Quantum Materials Database"}, "values": {"host_band_gap_eV": 1.93, "stable_charges": [3, 1, 0, -1], "further_charges_may_be_stable": true, "transition_levels": [{"charges": "+3/+1", "above_valence_band_eV": 0.14, "below_conduction_band_eV": 1.79}, {"charges": "+1/0", "above_valence_band_eV": 0.86, "below_conduction_band_eV": 1.08}, {"charges": "0/-1", "above_valence_band_eV": 0.97, "below_conduction_band_eV": 0.96}]}, "ground_state": {"method": "r²SCAN", "program": "our DFT code", "energy_above_hull_meV_per_atom": 3, "magnetic_order": "none"}, "notes_on_the_results": {"notes": ["Charges from +3 to −3 were calculated, in a supercell of 48 atoms whose images lie 10.5 Å apart. There, at one mean-value k-point, away from Γ, VASP relaxed 23 defect structures with PBEsol, and then, with r²SCAN, the best at each charge that the defect held. A relaxation stops, often at its first step in the second functional, once it is predicted to gain under 4 meV more in the first or 8 meV in the second, and that gain is counted. One that runs out of steps may have up to 50 meV left. The size correction (after Kumagai and Oba) uses a static permittivity of 12.1 to 12.8 by axis. Of two sites it is on the one that is lowest at a charge of +3, by 0.04 eV in PBEsol. Its other charges were started only there, and on another site its levels may differ.", "VASP then ran DD-RSH-CAM on six of the defect's structures and on the perfect cell, with the atoms held. Those are the states that were stable in r²SCAN or might become so, and the hybrid hasn't tested any other charge. The valence-band top is the perfect cell's highest level, moved by r²SCAN's step from its k-point to the true top, and the gap of 1.9 eV is DD-RSH-CAM's by our DFT code. DD-RSH-CAM's share of exact exchange falls from 100% at short range to 10% at long range, which is the inverse of the crystal's electronic permittivity, and is half way between at 0.4 Å.", "As the Fermi level rises through the gap, the defect's charge goes from +3 to +1, then 0, then −1. (+3/+1) lies 0.14 eV above the valence-band top and 1.79 eV below the conduction-band bottom. It takes more than one electron at once, but there the charge +2 lies 0.08 eV higher, so near that a negative U isn't shown. (+1/0) lies 0.86 eV above the valence-band top and 1.08 eV below the conduction-band bottom. (0/−1) lies 0.97 eV above the valence-band top and 0.96 eV below the conduction-band bottom.", "Counting from the valence-band top, the study from r²SCAN's energies, in HSE06's gap of 1.9 eV, has (+3/+1) at 0.10 eV; (+1/0) at 0.80 eV; (0/−1) at 0.98 eV. That puts (+3/+1) 1.81 eV, (+1/0) 1.11 eV and (0/−1) 0.93 eV below HSE06's conduction-band bottom.", "At a charge of +3, its 2 nearest Si (at first 2.26 Å away) move about 0.65 Å outwards, and its 2 nearest Cd (at first 2.58 Å away) move about 0.4 Å outwards. At a charge of +1, its 2 nearest Si (at first 2.26 Å away) move by up to 0.4 Å outwards and 0.2 Å inwards, and its 2 nearest Cd (at first 2.58 Å away) move by up to 0.2 Å outwards and 0.7 Å inwards. At a charge of 0, with one unpaired electron and 57% of the atoms' spin on two Si, one As and one P, one Cd atom nearby moves 1.3 Å towards the site, and then has 2 Si at 2.83 to 2.89 Å, 2 P at 2.83 to 3.42 Å, 1 As at 2.93 Å and 2 Cd at 3.33 to 3.76 Å. At a charge of −1, one Cd atom nearby moves 1.5 Å towards the site, and then has 2 Si at 2.71 Å, 1 P at 2.89 Å, 1 As at 3.00 Å and 1 Cd at 3.29 Å.", "That near the valence-band top, and at so high a charge, (+3/+1) may not lie in the gap at all, given the error of the correction for the cell's size. Not every starting structure settled in the search for a distortion that traps an electron at a charge of +3, so a lower state at a charge of +2 may have been missed.", "The charge 0 is stable by only 0.05 eV, which is within this method's error, so it may not be stable at all."]}, "run_times": {"this_property": ["Our DFT code, r²SCAN DFPT permittivity and Born charges with their ground state (8 atoms, 96 k-points, further k-points of its own for the field's response): 41 s on 16 vCPUs (AMD EPYC).", "Our DFT code, RPA@r²SCAN dielectric matrix at one q-point with its ground state (8 atoms, 4 k-points, 730 empty bands, 150 eV screening cutoff): 14 s on 16 vCPUs (AMD EPYC).", "Our DFT code, DD-RSH-CAM single point (8 atoms, 60 k-points): 2.6 min on 16 vCPUs (AMD EPYC).", "Our DFT code, DD-RSH-CAM's screened stand-in single point with band energies (8 atoms, 60 k-points, bands at 5 k-points): 87 s on 16 vCPUs (AMD EPYC).", "Our DFT code, r²SCAN single point (8 atoms, 60 k-points): 8 s on 4 vCPUs (AMD EPYC).", "Our DFT code, HSE06 single point with band energies (8 atoms, 60 k-points, bands at 5 k-points): 96 s on 16 vCPUs (AMD EPYC).", "Our DFT code, r²SCAN single point with band energies (8 atoms, 5×5×5 k-mesh, bands at 4 k-points): 11 s on 4 vCPUs (AMD EPYC).", "Our DFT code, r²SCAN DFPT Γ-point phonons, permittivity and Born charges with their ground state (8 atoms, 96 k-points, further k-points of its own for the field's response): 45 s on 16 vCPUs (AMD EPYC).", "pydefect, finite-size charge corrections, 32 runs: 2 to 4 s each on 4 vCPUs, summing to 68 s.", "Its runs, timed or not, include those on the perfect crystal, and the semilocal search for the defect's structures."]}}